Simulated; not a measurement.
{"formula": "Nb3AsP6O24", "space_group": "R3", "property": "lattice thermal conductivity", "of": {"temperature_K": 600}, "method": {"name": "the phonons' Boltzmann equation with three-phonon, four-phonon and isotope scattering, and wave-like tunnelling between branches, on forces from r²SCAN", "program": "The DFT code, phono3py 4.13 and FourPhonon 1.3, with our own scripts for the force constants", "known_error": "In our tests near 300 K, some in PBEsol, crystals that were too anharmonic for this method or had imaginary modes came out at 0.3 to 4 times the measured value."}, "notes": ["The crystal is taken as perfectly ordered, and any mixing of its elements on one kind of site, as in a solid solution, would usually lower the conductivity, and greatly if their masses differ widely.", "An element's sites are numbered in the order in which the structure lists them.", "Wavevectors q are in the reciprocal axes of the conventional cell.", "The remaining notes are on the crystal's structure and ground state.", "The gap in r²SCAN is typically 20 to 30% too narrow, by our tests."], "caution": "Some of these results are doubtful; see the notes after them.", "values": {"conductivity_W_per_m_K": null}, "structure": {"cell": {"a": 8.66, "c": 22.363}, "sites": [["Nb", "3a", 0, 0, 0], ["Nb", "3a", 0, 0, 0.2161], ["Nb", "3a", 0, 0, 0.4956], ["As", "3a", 0, 0, 0.7098], ["P", "9b", 0.0089, 0.7293, 0.1059], ["P", "9b", 0.0543, 0.3866, 0.2735], ["O", "9b", 0.0207, 0.1952, 0.5493], ["O", "9b", 0.02, 0.8307, 0.1639], ["O", "9b", 0.069, 0.8625, 0.053], ["O", "9b", 0.0799, 0.8396, 0.7645], ["O", "9b", 0.1456, 0.4718, 0.9299], ["O", "9b", 0.1565, 0.6788, 0.113], ["O", "9b", 0.1797, 0.4495, 0.6199], ["O", "9b", 0.1858, 0.4516, 0.3247]], "relaxed_in": "r²SCAN", "starting_structure": "a guess, made by putting other elements into another crystal's structure, and relaxing or resizing it with learned potentials"}, "ground_state": {"method": "r²SCAN", "program": "dft", "energy_above_hull_meV_per_atom": 0, "magnetic_order": "none"}, "notes_on_the_results": {"notes": ["The conductivity isn't settled, since at 600 K the calculated widths of its phonons are on average 19.7% of their frequencies, counting none as over 100%, and we trust this perturbation theory only up to 8%. Without four-phonon scattering, whose calculated rates are unsure once they are so high, the mean width would be 8.2%. The fitted force constants give no imaginary phonon.", "The solution itself came to 1.13 W/(m K), as a mean over directions. That and the figures below may be far off, and count as no values. In our tests, crystals that were too anharmonic mostly came out at 0.4 to 0.9 times their measured conductivities, but CuI at 4 times. The force constants were fitted to the forces in 92 randomly displaced supercells, with Born charges found by perturbation theory with r²SCAN.", "By direction, the solution came to 1.15 W/(m K) in the plane of a and b, and 1.10 along c.", "The heat capacity is 2.51 MJ/(m³ K). In displacements as large as classical thermal motion's, the cubic forces are 19% of the harmonic ones. The strongest bonds set that figure, which says little of a loosely held atom. Over all the modes, most of which carry little heat, the phonons' widths are on average 19.7% of their frequencies, and would be 8.2% without four-phonon scattering. Four-phonon collisions make 43% of the scattering of those that carry the heat.", "Half of the heat is carried by phonons below 171 cm⁻¹, and nine tenths below 555, in a spectrum that reaches 1243 and whose widest gap runs from 656 to 909. Half is carried by free paths of over 0.21 nm, in modes that hold 8.1% of the heat capacity. Half is carried by phonons that are faster than 1.2 km/s, and half by those that live longer than 0.21 ps. These medians follow whichever modes still carry the heat, so more scattering can raise them.", "By frequency, in steps of 100 cm⁻¹ from zero, the shares of the heat are 32, 22, 12, 17, 5, 7 and 2%, with 3% above 700. By branch, counted from the lowest at each wavevector, the first 6 carry 6, 10, 8, 2, 2 and 1%, and the other 96 together 71%.", "These are the 8 modes with the largest shares of the heat on this mesh of 225 wavevectors, each with its number of equivalent wavevectors, its frequency, speed and lifetime, and their joint share: branch 2 at q = (0, 1/5, 1/3), ×6, 30 cm⁻¹, 2.9 km/s, 0.89 ps, 3.8%; branch 3 at q = (0, 0, 1/3), ×2, 24 cm⁻¹, 4.6 km/s, 1.2 ps, 2.6%; branch 3 at q = (1/5, 0, 0), ×6, 47 cm⁻¹, 3.8 km/s, 0.24 ps, 2.1%; branch 1 at q = (0, 0, 1/3), ×2, 16 cm⁻¹, 3.6 km/s, 1.4 ps, 1.9%; branch 2 at q = (1/5, 0, 0), ×6, 32 cm⁻¹, 3.5 km/s, 0.23 ps, 1.8%; branch 2 at q = (0, 1/5, 2/3), ×6, 39 cm⁻¹, 2.8 km/s, 0.42 ps, 1.2%; branch 1 at q = (0, 1/5, 1/3), ×6, 28 cm⁻¹, 2.4 km/s, 0.39 ps, 1.1%; branch 1 at q = (1/5, 0, 0), ×6, 28 cm⁻¹, 2.8 km/s, 0.20 ps, 1.0%. The modes nearest Γ also stand for the longer waves that the mesh misses, so their shares, and those of the lowest frequencies, depend on the mesh. The four-phonon rates are sampled at random, so the lifetime and share of a mode that is scattered mostly that way can be far off.", "It would be 13% higher without four-phonon scattering, the same with one isotope of each element, and the same by relaxation times, which treat every collision as resisting the flow. Tunnelling between modes gives 93% of it, or 1.1 W/(m K), which is left out of the shares of the heat above. In grains of 100 nm, whose walls scatter every phonon, it is 1.13 W/(m K), or 100% as much. That includes 1.1 W/(m K) of tunnelling, which was calculated again with the walls' scattering added to the modes' widths. Of the heat in those grains, tunnelling aside, half is carried below 173 cm⁻¹ and nine tenths below 556, and the lowest three branches carry 24%. With tunnelling, the conductivity within such a grain is 1.15 W/(m K) along a, 1.15 along b and 1.10 along c. Tunnelling isn't calculated again for the mean values without four-phonon scattering and with one isotope of each element, but is held at 1.1 W/(m K).", "By the fitted force constants, the lowest optical mode at Γ is 61 cm⁻¹, with 82% of its kinetic energy on O (19% on O3 and 18% on O4); and the lowest mode of the waves that double the cell, at q = (0, 1/2, 1), is 36 cm⁻¹, moving the atoms mostly perpendicular to c, with 60% of its kinetic energy on O (20% on O4), 22% on Nb and 12% on P. Under 40 cm⁻¹ the fit can be off by tens of cm⁻¹, and can hide a weak instability. A mode can be low because its atoms are heavy, so these shares needn't show which atom is held most loosely.", "At 600 K its phonons are strongly damped. Heat then also shifts their frequencies, which is left out, and can change the value by a third or more. The widths and the four-phonon share may be too high, and the conductivity too low, since the crystal has stiff bonds, with phonons up to 1243 cm⁻¹, and where such bonds swing, as in a molecular ion, this method can overstate four-phonon scattering.", "In its harmonic spectrum, by frozen waves, a mode at Γ or on the zone's boundary is too soft, beside the calculation's noise, to be sure of its frequency or that it's real."]}, "run_times": {"this_property": ["Drawing of randomly displaced supercells: 7 s on 4 vCPUs (AMD EPYC).", "r²SCAN single point, 96 runs: from 5 s (102 atoms, 2 k-points) to 75 s (136 atoms, 2×2×2 k-mesh) on 16 vCPUs, summing to 29 min.", "r²SCAN DFPT permittivity and Born charges with their ground state (34 atoms, 50 k-points, further k-points of its own for the field's response): 24 s on 16 vCPUs (AMD EPYC).", "phono3py and FourPhonon, phonon Boltzmann transport with three-phonon scattering and randomly sampled four-phonon processes, after a fit of force constants to given forces (34 atoms, 225 three-phonon q-points): 18 min on 16 vCPUs (AMD EPYC).", "Together these used 13 vCPU-hours."]}}